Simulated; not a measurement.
{"material": "amorphous Ti₀.₇Hf₀.₃O₁.₇₁N₀.₁₉ on InGaP₂", "family": "amorphous insulators on silicon, germanium and other cubic channels", "design": {"channel": "InGaP2", "host": "Ti", "guest": "Hf", "share": 0.3, "nitrogen": 0.1}, "what": "one periodic stack of amorphous Ti₀.₇Hf₀.₃O₁.₇₁N₀.₁₉ and InGaP₂(001), with two interfaces", "formula": "Ga24Hf14In24Ti32N10O89P40", "method": "A stack is periodic, with two abrupt interfaces on InGaP₂(001), and has no native oxide, interlayer, hydrogen or fixed charge. Both of the channel's faces end in Ga and In. The insulator has just enough extra anions to take the electrons of the faces' cut bonds. The channel is an unstrained, ordered cell of eight atoms, and not a random alloy. The insulator was melted and quenched between the faces by the learned potential PET-MAD, with every mass set to 25 u, under restraints that keep the channel whole, its back bonds free of anions, the anions apart and the film unpolarised. Then r²SCAN relaxed it for up to about eight steps at one k-point, with the channel's inner planes held, and lined up the two sides by the potentials at their atoms. The insulator's edges are medians over 6 cells of the glass alone, which PET-MAD quenched and r²SCAN relaxed. They are from PBE0 with 1/ε∞ of exact exchange, in one snapshot of PET-MAD's zero-point and 300 K vibrations. The channel's edges are HSE06's at r²SCAN's lattice, with the valence edge raised as spin–orbit coupling raises r²SCAN's. The code is our DFT code, but for the channel's lattice and spin–orbit shift and the glass's ε∞, which are VASP's.", "check_against_measurements": {"summary": "This method failed its check, against internal photoemission from one group on 12 channels and photoemission from seven groups on silicon. Between channels, a change in the insulator's conduction edge over the channel's valence edge was 0.68 eV off (root mean square), where 0.5 was allowed and predicting no change gives 0.70. A change of insulator was 0.69 eV off for electrons, against 0.64, and 0.87 for holes, against 0.92. Without silica, both were about twice as far off as predicting no change. Against internal photoemission, the conduction edges of insulators other than silica lay 0.5 eV too low on silicon, on average, and 0.5 eV too high on germanium. Barriers for holes were 0.7 eV too high on average, and Al₂O₃'s and HfO₂'s on silicon 0.9 to 2.3 eV too high. Nine of the alloy channels weren't compared, SiGe among them. The channel's gap, which the barrier for electrons subtracts, is unchecked, as are the density, the permittivity and the bonds.", "properties": {}}, "caveats": ["The potential feels no long-range field, and it sets where the ions near the interface end up, and so the interface's dipole. Melting eight pairs again in r²SCAN moved their mean barriers by up to 0.7 eV, and the standard errors leave that out.", "A stack has a gap if r²SCAN gives it over 0.3 eV at its one k-point. The others are averaged in, and the mean is unsound if they are the majority.", "By our own rule, a cell is partly crystallised if its cations' strongest Bragg peak is over half a perfect crystal's. Glassy ones have 0.15 to 0.4 of it, and some lie between.", "The hybrid's gaps of these glasses can miss those of real films by about 2 eV either way. Silica's is 9.9 eV against a measured 8.9 (Afanas'ev and Stesmans, 2000)."], "this_stack": {"electron_barrier_ev": 0.621, "hole_barrier_ev": 1.881, "r2scan_gap_at_one_k_point_ev": 1.625}, "mean_of_all_stacks": {"electron_barrier_ev": 0.681, "hole_barrier_ev": 1.821, "percent_with_a_gap": 100.0}, "partly_crystallised": false, "strongest_bragg_peak_of_the_cations": 0.228, "mean_atom_of_the_channel_faces": {"bonds_to_insulator_anions": 2.125, "bonds_to_insulator_cations": 0.312, "bonds_along_the_face": 0.0, "share_with_under_four_bonds": 0.062}, "largest_force_left_ev_angstrom": 0.109, "quench_ps": 13.8, "structure_from_learned_potential": {"lattice_angstrom": [[11.355, 0.0, 0.0], [0.0, 11.355, 0.0], [0.0, 0.0, 30.774]], "sites_fractional": [["Ga", 0.9788, 0.983, 0.4713], ["In", 0.2708, 0.2493, 0.455], ["Ga", 0.0269, 0.5145, 0.4531], ["In", 0.2682, 0.7665, 0.4587], ["Ga", 0.4811, 0.964, 0.45], ["In", 0.7408, 0.2533, 0.4714], ["Ga", 0.4959, 0.4978, 0.45], ["In", 0.7615, 0.7446, 0.4639], ["P", 0.1193, 0.3655, 0.4135], ["P", 0.4008, 0.1205, 0.4109], ["P", 0.107, 0.8794, 0.4195], ["P", 0.3862, 0.6334, 0.4098], ["P", 0.6153, 0.3612, 0.4144], ["P", 0.8827, 0.1281, 0.4247], ["P", 0.626, 0.8635, 0.4137], ["P", 0.8876, 0.6226, 0.4147], ["Ga", 0.9955, 0.2462, 0.3706], ["In", 0.2444, 0.9991, 0.3709], ["Ga", 0.0026, 0.7524, 0.3703], ["In", 0.2493, 0.5007, 0.3684], ["Ga", 0.5044, 0.2493, 0.366], ["In", 0.7549, 0.006, 0.3713], ["Ga", 0.5035, 0.7511, 0.3662], ["In", 0.7484, 0.496, 0.3701], ["P", 0.1144, 0.125, 0.3228], ["P", 0.3856, 0.375, 0.3228], ["P", 0.1144, 0.625, 0.3228], ["P", 0.3856, 0.875, 0.3228], ["P", 0.6144, 0.125, 0.3228], ["P", 0.8856, 0.375, 0.3228], ["P", 0.6144, 0.625, 0.3228], ["P", 0.8856, 0.875, 0.3228], ["Ga", 0.0, 0.0, 0.2767], ["In", 0.25, 0.25, 0.2767], ["Ga", 0.0, 0.5, 0.2767], ["In", 0.25, 0.75, 0.2767], ["Ga", 0.5, 0.0, 0.2767], ["In", 0.75, 0.25, 0.2767], ["Ga", 0.5, 0.5, 0.2767], ["In", 0.75, 0.75, 0.2767], ["P", 0.1144, 0.375, 0.2306], ["P", 0.3856, 0.125, 0.2306], ["P", 0.1144, 0.875, 0.2306], ["P", 0.3856, 0.625, 0.2306], ["P", 0.6144, 0.375, 0.2306], ["P", 0.8856, 0.125, 0.2306], ["P", 0.6144, 0.875, 0.2306], ["P", 0.8856, 0.625, 0.2306], ["Ga", 0.0, 0.25, 0.1845], ["In", 0.25, 0.0, 0.1845], ["Ga", 0.0, 0.75, 0.1845], ["In", 0.25, 0.5, 0.1845], ["Ga", 0.5, 0.25, 0.1845], ["In", 0.75, 0.0, 0.1845], ["Ga", 0.5, 0.75, 0.1845], ["In", 0.75, 0.5, 0.1845], ["P", 0.1144, 0.125, 0.1384], ["P", 0.3856, 0.375, 0.1384], ["P", 0.1144, 0.625, 0.1384], ["P", 0.3856, 0.875, 0.1384], ["P", 0.6144, 0.125, 0.1384], ["P", 0.8856, 0.375, 0.1384], ["P", 0.6144, 0.625, 0.1384], ["P", 0.8856, 0.875, 0.1384], ["Ga", 0.9979, 0.001, 0.0907], ["In", 0.2556, 0.2469, 0.0899], ["Ga", 0.0001, 0.4993, 0.0942], ["In", 0.243, 0.7591, 0.0915], ["Ga", 0.4957, 0.0026, 0.0916], ["In", 0.7472, 0.2491, 0.0901], ["Ga", 0.4988, 0.4976, 0.0924], ["In", 0.749, 0.7512, 0.0918], ["P", 0.1107, 0.3759, 0.0479], ["P", 0.3882, 0.1198, 0.0411], ["P", 0.1166, 0.8884, 0.0416], ["P", 0.3761, 0.6206, 0.0497], ["P", 0.6053, 0.3723, 0.0434], ["P", 0.8751, 0.1132, 0.0431], ["P", 0.6083, 0.8737, 0.0459], ["P", 0.8853, 0.6206, 0.0484], ["Ga", 0.9844, 0.2575, 0.0046], ["In", 0.2322, 0.0296, 0.9887], ["Ga", 0.0085, 0.7402, 0.005], ["In", 0.2315, 0.515, 0.0027], ["Ga", 0.5197, 0.2296, 0.9926], ["In", 0.7279, 0.993, 0.994], ["Ga", 0.4782, 0.7526, 0.0057], ["In", 0.7555, 0.4889, 0.0033], ["Hf", 0.7442, 0.148, 0.9085], ["O", 0.0465, 0.1705, 0.847], ["O", 0.3586, 0.6276, 0.8022], ["O", 0.8586, 0.6151, 0.6676], ["O", 0.7223, 0.4571, 0.5766], ["Ti", 0.7333, 0.6291, 0.7993], ["O", 0.9672, 0.3992, 0.7519], ["O", 0.7502, 0.7, 0.5358], ["N", 0.6662, 0.2388, 0.6192], ["O", 0.4316, 0.8245, 0.617], ["O", 0.5126, 0.6901, 0.5523], ["Ti", 0.6435, 0.0904, 0.7975], ["Ti", 0.9596, 0.5298, 0.7127], ["O", 0.4356, 0.3824, 0.7833], ["O", 0.1302, 0.7858, 0.8095], ["O", 0.1941, 0.0874, 0.4735], ["O", 0.2832, 0.7146, 0.5306], ["O", 0.2677, 0.485, 0.7255], ["Ti", 0.3801, 0.9834, 0.6242], ["O", 0.5349, 0.4411, 0.5323], ["Ti", 0.381, 0.3832, 0.9111], ["O", 0.9064, 0.2071, 0.9144], ["O", 0.7253, 0.9654, 0.9267], ["O", 0.9311, 0.3976, 0.8385], ["O", 0.099, 0.1775, 0.9717], ["O", 0.6449, 0.1987, 0.533], ["O", 0.2362, 0.2916, 0.6626], ["Ti", 0.3917, 0.9832, 0.807], ["O", 0.4849, 0.0726, 0.5982], ["O", 0.6766, 0.0064, 0.6389], ["Hf", 0.3943, 0.3611, 0.6534], ["Ti", 0.9646, 0.1271, 0.5724], ["O", 0.5092, 0.4898, 0.8961], ["O", 0.8724, 0.8329, 0.6047], ["Ti", 0.8845, 0.421, 0.5441], ["N", 0.3312, 0.1078, 0.8351], ["O", 0.818, 0.036, 0.5759], ["O", 0.5267, 0.7776, 0.895], ["O", 0.7948, 0.4122, 0.4956], ["O", 0.9325, 0.575, 0.9143], ["O", 0.2659, 0.7065, 0.8948], ["Ti", 0.3608, 0.0869, 0.719], ["O", 0.9023, 0.637, 0.821], ["O", 0.4804, 0.1974, 0.6845], ["O", 0.456, 0.3289, 0.5935], ["Ti", 0.6175, 0.3249, 0.5715], ["Hf", 0.1509, 0.3406, 0.7232], ["N", 0.9085, 0.2709, 0.5605], ["Hf", 0.9775, 0.6933, 0.6197], ["O", 0.7241, 0.0667, 0.8497], ["O", 0.4521, 0.2957, 0.8603], ["O", 0.3121, 0.9751, 0.7542], ["O", 0.6704, 0.5174, 0.8327], ["Ti", 0.9771, 0.7942, 0.8271], ["O", 0.112, 0.6402, 0.975], ["Hf", 0.3721, 0.8632, 0.9094], ["O", 0.6565, 0.1577, 0.969], ["O", 0.5548, 0.9608, 0.8182], ["Ti", 0.8887, 0.7409, 0.9116], ["O", 0.9233, 0.8763, 0.7808], ["O", 0.8869, 0.1914, 0.7713], ["Ti", 0.6891, 0.6265, 0.702], ["N", 0.8585, 0.887, 0.496], ["Ti", 0.8475, 0.9808, 0.6439], ["O", 0.7254, 0.5096, 0.9372], ["Ti", 0.4734, 0.7951, 0.6758], ["O", 0.6336, 0.7754, 0.6966], ["O", 0.2487, 0.2943, 0.8805], ["Ti", 0.2386, 0.599, 0.6788], ["O", 0.2831, 0.2204, 0.7442], ["O", 0.055, 0.3927, 0.9147], ["O", 0.1492, 0.6172, 0.4698], ["O", 0.0589, 0.7007, 0.565], ["O", 0.1386, 0.5597, 0.8427], ["Hf", 0.3107, 0.2746, 0.8148], ["O", 0.1221, 0.6983, 0.656], ["Ti", 0.7971, 0.4795, 0.6351], ["Hf", 0.4232, 0.5476, 0.7511], ["O", 0.0394, 0.7454, 0.8874], ["O", 0.6811, 0.2623, 0.7177], ["O", 0.6967, 0.7807, 0.8054], ["Ti", 0.2551, 0.7131, 0.8345], ["O", 0.9924, 0.0575, 0.6307], ["O", 0.3408, 0.8573, 0.8399], ["Ti", 0.3992, 0.8118, 0.5467], ["O", 0.0335, 0.0414, 0.5269], ["O", 0.134, 0.1717, 0.5868], ["Ti", 0.6211, 0.5907, 0.5344], ["N", 0.7066, 0.3137, 0.8868], ["Ti", 0.8815, 0.2443, 0.7144], ["O", 0.7289, 0.7122, 0.8945], ["Hf", 0.0962, 0.2231, 0.9077], ["Ti", 0.376, 0.3762, 0.537], ["Ti", 0.019, 0.5216, 0.8065], ["O", 0.1425, 0.3378, 0.7931], ["N", 0.4013, 0.8841, 0.4919], ["O", 0.5666, 0.6515, 0.9718], ["N", 0.4195, 0.2613, 0.9457], ["Ti", 0.1312, 0.1563, 0.6492], ["O", 0.4431, 0.9528, 0.6838], ["O", 0.2604, 0.0607, 0.662], ["Hf", 0.667, 0.8802, 0.8712], ["O", 0.3211, 0.2247, 0.5263], ["Hf", 0.2148, 0.0824, 0.5361], ["O", 0.2569, 0.4595, 0.5563], ["O", 0.6278, 0.2615, 0.7996], ["O", 0.8202, 0.1256, 0.6796], ["O", 0.3771, 0.8412, 0.9731], ["Hf", 0.1172, 0.5822, 0.9109], ["N", 0.0385, 0.2148, 0.6958], ["O", 0.6092, 0.6017, 0.4755], ["O", 0.3729, 0.4085, 0.4762], ["O", 0.2934, 0.9516, 0.5715], ["O", 0.6072, 0.5811, 0.7517], ["O", 0.084, 0.4823, 0.6822], ["O", 0.0182, 0.4791, 0.513], ["Ti", 0.5353, 0.2836, 0.7427], ["O", 0.4882, 0.4139, 0.7049], ["O", 0.0466, 0.6011, 0.7554], ["O", 0.8532, 0.3937, 0.6802], ["N", 0.2604, 0.0359, 0.9212], ["Ti", 0.6503, 0.1576, 0.6689], ["O", 0.4873, 0.0093, 0.8994], ["O", 0.4888, 0.1226, 0.7617], ["O", 0.9217, 0.5277, 0.5971], ["N", 0.3796, 0.6854, 0.7019], ["Hf", 0.7862, 0.8592, 0.7456], ["Hf", 0.8664, 0.404, 0.9115], ["O", 0.8125, 0.6533, 0.7432], ["O", 0.3199, 0.5182, 0.6396], ["Ti", 0.9879, 0.2677, 0.8082], ["Ti", 0.6041, 0.6151, 0.9177], ["O", 0.8622, 0.8591, 0.8658], ["Ti", 0.7912, 0.8632, 0.5488], ["O", 0.8659, 0.8843, 0.6887], ["O", 0.7107, 0.0133, 0.753], ["Ti", 0.3789, 0.1286, 0.8979], ["O", 0.636, 0.931, 0.5484], ["O", 0.9004, 0.7996, 0.9658], ["O", 0.8793, 0.3635, 0.9773], ["Ti", 0.6008, 0.3711, 0.8494], ["Hf", 0.1544, 0.5885, 0.534], ["O", 0.6531, 0.5387, 0.6545], ["Ti", 0.6468, 0.0672, 0.5788], ["O", 0.2676, 0.4868, 0.937]]}, "structure_after_r2scan": {"lattice_angstrom": [[11.355, 0.0, 0.0], [0.0, 11.355, 0.0], [0.0, 0.0, 30.774]], "sites_fractional": [["Ga", 0.9841, 0.9917, 0.4714], ["In", 0.2692, 0.2507, 0.455], ["Ga", 0.0291, 0.5188, 0.454], ["In", 0.2682, 0.7711, 0.4597], ["Ga", 0.482, 0.9671, 0.4508], ["In", 0.7405, 0.2595, 0.4719], ["Ga", 0.4968, 0.5019, 0.4508], ["In", 0.7641, 0.7512, 0.4645], ["P", 0.1181, 0.3682, 0.414], ["P", 0.4018, 0.1237, 0.4115], ["P", 0.1074, 0.8814, 0.4195], ["P", 0.3859, 0.6367, 0.4107], ["P", 0.6144, 0.3641, 0.4145], ["P", 0.8825, 0.1324, 0.4247], ["P", 0.626, 0.8653, 0.4139], ["P", 0.8886, 0.6263, 0.4154], ["Ga", 0.996, 0.248, 0.3704], ["In", 0.2458, 0.9998, 0.3711], ["Ga", 0.0039, 0.7534, 0.3702], ["In", 0.2505, 0.5022, 0.369], ["Ga", 0.5053, 0.2508, 0.3658], ["In", 0.7557, 0.0073, 0.3715], ["Ga", 0.5039, 0.7518, 0.3664], ["In", 0.7501, 0.4981, 0.3707], ["P", 0.1144, 0.125, 0.3228], ["P", 0.3856, 0.375, 0.3228], ["P", 0.1144, 0.625, 0.3228], ["P", 0.3856, 0.875, 0.3228], ["P", 0.6144, 0.125, 0.3228], ["P", 0.8856, 0.375, 0.3228], ["P", 0.6144, 0.625, 0.3228], ["P", 0.8856, 0.875, 0.3228], ["Ga", 0.0, 0.0, 0.2767], ["In", 0.25, 0.25, 0.2767], ["Ga", 0.0, 0.5, 0.2767], ["In", 0.25, 0.75, 0.2767], ["Ga", 0.5, 0.0, 0.2767], ["In", 0.75, 0.25, 0.2767], ["Ga", 0.5, 0.5, 0.2767], ["In", 0.75, 0.75, 0.2767], ["P", 0.1144, 0.375, 0.2306], ["P", 0.3856, 0.125, 0.2306], ["P", 0.1144, 0.875, 0.2306], ["P", 0.3856, 0.625, 0.2306], ["P", 0.6144, 0.375, 0.2306], ["P", 0.8856, 0.125, 0.2306], ["P", 0.6144, 0.875, 0.2306], ["P", 0.8856, 0.625, 0.2306], ["Ga", 0.0, 0.25, 0.1845], ["In", 0.25, 0.0, 0.1845], ["Ga", 0.0, 0.75, 0.1845], ["In", 0.25, 0.5, 0.1845], ["Ga", 0.5, 0.25, 0.1845], ["In", 0.75, 0.0, 0.1845], ["Ga", 0.5, 0.75, 0.1845], ["In", 0.75, 0.5, 0.1845], ["P", 0.1144, 0.125, 0.1384], ["P", 0.3856, 0.375, 0.1384], ["P", 0.1144, 0.625, 0.1384], ["P", 0.3856, 0.875, 0.1384], ["P", 0.6144, 0.125, 0.1384], ["P", 0.8856, 0.375, 0.1384], ["P", 0.6144, 0.625, 0.1384], ["P", 0.8856, 0.875, 0.1384], ["Ga", 0.9981, 0.0016, 0.0911], ["In", 0.2551, 0.2472, 0.0904], ["Ga", 0.9997, 0.4998, 0.0943], ["In", 0.2435, 0.7589, 0.0919], ["Ga", 0.496, 0.0023, 0.0919], ["In", 0.7469, 0.2496, 0.0901], ["Ga", 0.4993, 0.4975, 0.093], ["In", 0.7486, 0.7518, 0.0923], ["P", 0.111, 0.3768, 0.0482], ["P", 0.3885, 0.1207, 0.0419], ["P", 0.1178, 0.89, 0.0424], ["P", 0.3771, 0.6204, 0.0506], ["P", 0.6054, 0.3742, 0.0437], ["P", 0.8767, 0.1149, 0.0434], ["P", 0.6094, 0.8755, 0.0465], ["P", 0.8858, 0.6226, 0.049], ["Ga", 0.9841, 0.2603, 0.0046], ["In", 0.2321, 0.0315, 0.99], ["Ga", 0.0083, 0.7434, 0.006], ["In", 0.231, 0.5176, 0.0036], ["Ga", 0.5205, 0.2302, 0.9938], ["In", 0.7325, 0.9941, 0.9951], ["Ga", 0.4789, 0.7539, 0.0072], ["In", 0.755, 0.493, 0.0038], ["Hf", 0.7447, 0.1526, 0.9103], ["O", 0.048, 0.1763, 0.8486], ["O", 0.3561, 0.6363, 0.8029], ["O", 0.857, 0.6182, 0.6714], ["O", 0.7156, 0.4772, 0.5734], ["Ti", 0.7279, 0.6421, 0.8002], ["O", 0.9761, 0.3991, 0.7525], ["O", 0.7503, 0.7084, 0.5354], ["N", 0.6767, 0.3065, 0.6278], ["O", 0.4295, 0.8342, 0.6168], ["O", 0.5095, 0.6966, 0.5527], ["Ti", 0.6361, 0.0963, 0.7996], ["Ti", 0.9623, 0.5281, 0.7101], ["O", 0.4357, 0.3928, 0.7848], ["O", 0.1275, 0.7889, 0.81], ["O", 0.1922, 0.0872, 0.474], ["O", 0.2756, 0.7248, 0.5328], ["O", 0.2671, 0.4962, 0.7271], ["Ti", 0.382, 0.9946, 0.6239], ["O", 0.5326, 0.4481, 0.5315], ["Ti", 0.3818, 0.3845, 0.9125], ["O", 0.9068, 0.2129, 0.9158], ["O", 0.7253, 0.9695, 0.9283], ["O", 0.9316, 0.4045, 0.8389], ["O", 0.1005, 0.1794, 0.9722], ["O", 0.647, 0.2064, 0.5372], ["O", 0.2418, 0.2994, 0.6633], ["Ti", 0.3862, 0.9826, 0.8087], ["O", 0.4874, 0.0829, 0.5967], ["O", 0.677, 0.0389, 0.6367], ["Hf", 0.3994, 0.3695, 0.6535], ["Ti", 0.9628, 0.1389, 0.5738], ["O", 0.5097, 0.4922, 0.8984], ["O", 0.8711, 0.8413, 0.6065], ["Ti", 0.8826, 0.4317, 0.545], ["N", 0.3367, 0.1122, 0.8365], ["O", 0.819, 0.0434, 0.575], ["O", 0.5238, 0.777, 0.896], ["O", 0.7944, 0.4168, 0.4961], ["O", 0.9319, 0.5823, 0.9158], ["O", 0.2639, 0.7076, 0.8965], ["Ti", 0.366, 0.0927, 0.7196], ["O", 0.8987, 0.6472, 0.8223], ["O", 0.486, 0.2089, 0.6836], ["O", 0.4547, 0.3358, 0.5926], ["Ti", 0.6167, 0.3418, 0.5722], ["Hf", 0.158, 0.3471, 0.7253], ["N", 0.9012, 0.2836, 0.5648], ["Hf", 0.9679, 0.6951, 0.6216], ["O", 0.7151, 0.0706, 0.8524], ["O", 0.4526, 0.3034, 0.8618], ["O", 0.3137, 0.9811, 0.7542], ["O", 0.6707, 0.5258, 0.8342], ["Ti", 0.9751, 0.8029, 0.8294], ["O", 0.1121, 0.6437, 0.9762], ["Hf", 0.3694, 0.862, 0.9115], ["O", 0.6573, 0.1604, 0.9706], ["O", 0.5477, 0.9637, 0.8185], ["Ti", 0.888, 0.7483, 0.9135], ["O", 0.9257, 0.8888, 0.783], ["O", 0.8927, 0.1967, 0.7729], ["Ti", 0.6911, 0.6392, 0.7025], ["N", 0.8667, 0.8917, 0.4964], ["Ti", 0.845, 0.9979, 0.6445], ["O", 0.7256, 0.5136, 0.9377], ["Ti", 0.4719, 0.8026, 0.6753], ["O", 0.6301, 0.7846, 0.6952], ["O", 0.2501, 0.2966, 0.8819], ["Ti", 0.2388, 0.6059, 0.6791], ["O", 0.2909, 0.2283, 0.7449], ["O", 0.0553, 0.3992, 0.9157], ["O", 0.1493, 0.6224, 0.4711], ["O", 0.0454, 0.6977, 0.5658], ["O", 0.135, 0.5655, 0.8436], ["Hf", 0.3148, 0.2793, 0.8168], ["O", 0.1151, 0.698, 0.6565], ["Ti", 0.7816, 0.4688, 0.6357], ["Hf", 0.4232, 0.5568, 0.752], ["O", 0.0391, 0.7521, 0.8888], ["O", 0.6821, 0.2738, 0.7213], ["O", 0.694, 0.7923, 0.8092], ["Ti", 0.2499, 0.7159, 0.8357], ["O", 0.9909, 0.0694, 0.6313], ["O", 0.3328, 0.8615, 0.8426], ["Ti", 0.3954, 0.8184, 0.5477], ["O", 0.0302, 0.0555, 0.5274], ["O", 0.1327, 0.1828, 0.587], ["Ti", 0.6201, 0.5996, 0.5345], ["N", 0.7074, 0.3188, 0.8882], ["Ti", 0.8906, 0.2531, 0.7168], ["O", 0.7279, 0.7208, 0.8978], ["Hf", 0.095, 0.2305, 0.909], ["Ti", 0.3738, 0.3817, 0.5365], ["Ti", 0.0133, 0.5316, 0.8073], ["O", 0.1488, 0.3389, 0.7947], ["N", 0.4025, 0.8871, 0.4927], ["O", 0.5692, 0.6536, 0.9737], ["N", 0.4194, 0.2601, 0.9469], ["Ti", 0.1357, 0.1687, 0.6494], ["O", 0.4441, 0.9615, 0.6833], ["O", 0.2641, 0.0708, 0.6615], ["Hf", 0.661, 0.8866, 0.8737], ["O", 0.3166, 0.2305, 0.526], ["Hf", 0.2112, 0.0896, 0.5367], ["O", 0.2573, 0.4671, 0.5565], ["O", 0.6228, 0.268, 0.8017], ["O", 0.8209, 0.1432, 0.6796], ["O", 0.3759, 0.8403, 0.9749], ["Hf", 0.1166, 0.5864, 0.9123], ["N", 0.0455, 0.2217, 0.6969], ["O", 0.609, 0.6077, 0.4756], ["O", 0.3729, 0.4114, 0.4757], ["O", 0.2929, 0.9619, 0.5719], ["O", 0.6072, 0.5927, 0.7525], ["O", 0.0885, 0.4822, 0.6818], ["O", 0.0186, 0.482, 0.5139], ["Ti", 0.5351, 0.293, 0.7446], ["O", 0.4873, 0.4231, 0.7064], ["O", 0.0388, 0.6043, 0.7551], ["O", 0.8554, 0.3998, 0.684], ["N", 0.264, 0.0322, 0.9227], ["Ti", 0.6563, 0.1907, 0.6684], ["O", 0.4895, 0.0068, 0.9008], ["O", 0.4916, 0.1297, 0.7605], ["O", 0.9096, 0.5282, 0.6004], ["N", 0.3786, 0.6937, 0.7021], ["Hf", 0.79, 0.8711, 0.7479], ["Hf", 0.8662, 0.4108, 0.9123], ["O", 0.8057, 0.68, 0.7456], ["O", 0.321, 0.5247, 0.6404], ["Ti", 0.9929, 0.2741, 0.8092], ["Ti", 0.6042, 0.6203, 0.9191], ["O", 0.8616, 0.8658, 0.8681], ["Ti", 0.7994, 0.868, 0.5492], ["O", 0.859, 0.9021, 0.6898], ["O", 0.7109, 0.0235, 0.7568], ["Ti", 0.381, 0.1267, 0.9002], ["O", 0.6398, 0.9316, 0.5474], ["O", 0.9002, 0.8078, 0.9679], ["O", 0.8801, 0.3682, 0.9781], ["Ti", 0.6017, 0.38, 0.8514], ["Hf", 0.1516, 0.5947, 0.5352], ["O", 0.6516, 0.5496, 0.6553], ["Ti", 0.646, 0.0673, 0.5753], ["O", 0.2682, 0.4886, 0.938]]}, "definitions": "The barrier for holes is the channel's valence edge less the insulator's, and that for electrons is the insulator's conduction edge less the channel's. By our own rule, the glass's valence edge passes over one filled level for every 20 anions, which in oxides usually puts it 0.2 to 0.7 eV under the highest, and with nitrogen can put it further. Its conduction edge passes over up to as many empty levels that are spread over fewer than ten atoms.", "run_times": ["r²SCAN and HSE06 on the channel's crystal in our DFT code (8 atoms): 85 s on 16 vCPUs (Intel Xeon).", "melt, quench and vibrations of the glass with PET-MAD, 6 runs (105 atoms): 2,094 to 2,647 s each on 4 vCPUs (AMD EPYC).", "r²SCAN relaxation of the glass in our DFT code, 6 runs (105 atoms): 173 to 1,359 s each on 16 vCPUs (AMD EPYC, Intel Xeon).", "levels of the glass in our DFT code, once with HSE06 and twice with dielectric-dependent PBE0, 6 runs (105 atoms): 289 to 811 s each on 16 vCPUs (AMD EPYC, Intel Xeon).", "melt and quench of the insulator on the channel with PET-MAD, 10 runs (233 atoms): 1,089 to 1,307 s each on 16 vCPUs (AMD EPYC).", "r²SCAN relaxation of the stack in our DFT code, 10 runs (233 atoms): 223 to 897 s each on 16 vCPUs (AMD EPYC, Intel Xeon)."]}